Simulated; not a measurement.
{"formula": "LaPtAl", "space_group": "P-62m", "property": "electric field gradients and quadrupole couplings", "method": {"name": "r²SCAN", "program": "dft", "known_error": "These runs use's own PAW data, which differ from the ground state's."}, "notes": ["The gradients are for atoms at rest. Vzz is the tensor's principal value of largest size. A coupling is the size of eQVzz/h, for the isotope's tabulated quadrupole moment Q (Stone, IAEA, INDC(NDS)-0833, 2021). A site's number counts its element's sites in the structure's order.", "Spin–orbit coupling is left out, which can move the gradients at and beside Pt. In our tests it moved some heavy elements' by next to nothing, and Bi's in Bi₂Se₃ by over half."], "caution": "Some of these results are doubtful; see the notes after them.", "values": {"sites": {"La": {"Vzz_1e21_V_per_m2": 12.1, "asymmetry": 0.77, "isotope": "139La", "quadrupole_coupling_size_MHz": 60.4, "highest_NQR_line_MHz": 12.1}, "Pt1": {"Vzz_1e21_V_per_m2": -17.0, "asymmetry": 0.0, "Vzz_axis": "along c"}, "Pt2": {"Vzz_1e21_V_per_m2": 37.8, "asymmetry": 0.0, "Vzz_axis": "along c"}, "Al": {"Vzz_1e21_V_per_m2": -1.65, "asymmetry": 0.7, "isotope": "27Al", "quadrupole_coupling_size_MHz": 5.83, "highest_NQR_line_MHz": 1.62}}}, "structure": {"cell": {"a": 7.322, "c": 4.235}, "sites": [["La", "3f", 0.4233, 0, 0], ["Pt", "1a", 0, 0, 0], ["Pt", "2d", "1/3", "2/3", 0.5], ["Al", "3g", 0.7769, 0, 0.5]], "relaxed_in": "r²SCAN", "starting_structure": "a calculated one from the Open Quantum Materials Database"}, "ground_state": {"method": "r²SCAN", "program": "dft", "energy_above_hull_meV_per_atom": 13, "magnetic_order": "none"}, "notes_on_the_results": {"notes": ["By Löwdin's projections in the DFT code, Pt1's d orbitals hold 8.93 electrons, and dxy + dx²−y² − (dxz + dyz)/2 − dz² is +0.07, with z along the axis of Vzz; Pt2's d orbitals hold 8.97 electrons, and dxy + dx²−y² − (dxz + dyz)/2 − dz² is +0.04, with z along the axis of Vzz. These counts move charge from anions to cations, so they compare only between sites with like neighbours, and to about 0.03 electron. A positive imbalance makes Vzz more positive, but uneven p orbitals, which aren't counted, often outweigh it.", "The gradient at Pt1 and Pt2 is what is left of large parts that cancel.", "At La and Al, a coarser mesh of k-points may change the gradient by up to a quarter, or by 0.04 × 10²¹ V/m² where it is small.", "We haven't compared a gradient at Pt1 and Pt2 with measurement, so the known error doesn't cover it.", "The remaining notes are on the crystal's structure and ground state.", "The crystal lies 13 meV per atom above another structure of this formula, one from the Materials Project in space group Pnma."]}, "run_times": {"this_property": ["r²SCAN single point with electric field gradients (9 atoms, 2,299 k-points): 80 s on 4 vCPUs (Intel Xeon).", "r²SCAN single point with electric field gradients on a coarser k-mesh as a check (9 atoms, 1,215 k-points): 26 s on 4 vCPUs (Intel Xeon).", "r²SCAN single point (9 atoms, 588 k-points): 32 s on 4 vCPUs (AMD EPYC).", "Together these used 9.2 vCPU-minutes."]}}